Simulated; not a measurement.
{"formula": "BaGe", "space_group": "I4_1/amd", "property": "Bader charges", "method": {"name": "r²SCAN, with Bader's analysis of the density", "program": "our DFT code", "known_error": "In our tests on over 100 crystals, our DFT code's and VASP's mean charges of an element differed by 0.01 e in the median, and by about 0.3 e at most, in perchlorates, where our DFT code's match a calculation with all the electrons."}, "notes": ["A Bader charge is not an oxidation state: in a salt it's usually smaller, and in an alloy it also counts how the atoms share the space.", "Our own script averages the atoms' charges, and gives any maximum of the density on a bond between two like atoms of a non-metal or metalloid to those atoms.", "Electrons between the atoms, as in an electride, count as an atom's unless the density has a maximum there."], "structure": {"origin_choice": 2, "cell": {"a": 4.703, "c": 24.327}, "sites": [["Ba", "8e", 0, 0.25, 0.0683], ["Ge", "8e", 0, 0.25, 0.2192]], "relaxed_in": "r²SCAN", "starting_structure": "a calculated one from the Alexandria database"}, "values": {"mean_charges_e": {"Ba": 1.16, "Ge": -1.16}, "mean_basin_volumes_Å3": {"Ba": 31.4, "Ge": 35.8}}, "ground_state": {"method": "r²SCAN", "program": "our DFT code", "energy_above_hull_meV_per_atom": 52, "magnetic_order": "none"}, "notes_on_the_results": {"notes": ["The remaining notes are on the crystal's structure and ground state.", "The crystal lies 52 meV per atom above another structure of this formula, a measured one (COD 2311050) in space group Cmcm."]}, "run_times": {"this_property": ["Our DFT code, r²SCAN single point with Bader charges (8 atoms, 324 k-points): 34 s on 4 vCPUs (Intel Xeon)."]}}